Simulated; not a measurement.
{"formula": "Th3Tl5", "space_group": "Cmcm", "property": "optical response and colour of a metal", "method": {"name": "r²SCAN", "program": "dft", "known_error": "In our tests on 21 metals, its reflectance near 633 nm missed the measured one by 4 percentage points in the median, but by 19 to 28 in copper, TiN and AuAl₂, and in an earlier test by 38 in VN."}, "notes": ["The spectrum is that of independent particles, without local fields or spin–orbit coupling. The free electrons' damping isn't calculated, but taken as 0.1 eV. The transitions between bands are smeared by 0.1 eV, and their lifetimes, which would smooth peaks and dips, are left out.", "A reflectance is a flat surface's at normal incidence, and the colour is that of its mirror reflection in daylight. They and ε are means over polarisations. The film is free-standing and has that mean ε, and the sunlight is AM1.5G. The sphere is far smaller than the wavelength, and a value for a range is a mean over photon energy.", "The lowest plasmon is taken as the first energy at which ε₁ rises through zero with an ε₂ under 2, or under 5 if that zero is sharp. The strongest peak of energy loss can lie far higher. Over 8 eV ε₁ often grazes zero, so the plasmon can be many eV wide, and another zero could have counted. Its energy hasn't been tested against measurement."], "values": {"unscreened_plasma_energy_of_free_electrons_eV": 2.6, "least_unscreened_plasma_energy_over_polarisations_eV": 2.48, "polarisation_of_plasmon_and_onset": "none, as they are those of the mean ε", "lowest_plasmon_eV": 11.46, "interband_onset_eV": null, "reflectance_percent": {"450 nm": 55, "550 nm": 59, "633 nm": 60, "650 nm": 59}, "permittivity_at_633_nm": {"ε1": -2.3, "ε2": 26}, "interband_ε2": {"0.5 eV": 69, "0.75 eV": 51, "1 eV": 47, "1.25 eV": 39, "1.5 eV": 31, "2 eV": 26, "3 eV": 13, "5 eV": 10}, "plasmonic_quality_−ε1/ε2_at_633_nm": 0.09, "colour_CIELAB": {"L*": 81, "a*": -1, "b*": 4, "C*": 4}, "sunlight_absorbed_by_an_opaque_piece_percent": 39, "daylight_through_a_10_nm_film_percent": 19, "width_of_hyperbolic_range_eV": 0.0, "absorption_of_a_small_sphere_in_water_um2_per_um3": {"400 to 700 nm": 15, "700 to 1350 nm": 4.1}, "mean_interband_ε2_from_800_to_2500_nm": 46}, "structure": {"cell": {"a": 10.375, "b": 8.388, "c": 10.474}, "sites": [["Th", "4c", 0, 0.1216, 0.25], ["Th", "8e", 0.2924, 0, 0], ["Tl", "4c", 0, 0.5089, 0.25], ["Tl", "8f", 0, 0.1976, 0.5448], ["Tl", "8g", 0.2148, 0.7844, 0.25]], "relaxed_in": "r²SCAN", "starting_structure": "a calculated one from the Materials Project"}, "ground_state": {"method": "r²SCAN", "program": "dft", "energy_above_hull_meV_per_atom": 0, "magnetic_order": "none"}, "notes_on_the_results": {"notes": ["The free electrons' plasma energy is 2.60 eV (2.6 along a, 2.7 along b and 2.5 along c). The mean ε₁ first rises through zero at 0.47 eV, but with an ε₂ of 79 that is too damped to count as a plasmon. The lowest zero that is sharp, or has little loss, is the plasmon at 11.46 eV.", "The mean ε₂ of the transitions between bands is already over 1 at 0.3 eV, the lowest energy that is looked at, so no onset is given. A clear window, in which it stays under 1 just above the plasmon, is looked for only where the plasmon lies under 5 eV.", "At 633 nm, depending on the polarisation, it reflects 61% along a, 60% along b and 58% along c, a contrast of 2 points by the unrounded values.", "The absorption of a small sphere of it in water has no strong, clear peak between 0.5 and 5 eV, but rises to 49 μm² per μm³ by 5 eV. The sphere's plasmon needs ε₁ near −3.5 and a small ε₂.", "From 1.31 eV to 1.95 eV, ε₁ is negative for one polarisation and positive for another, and that is the widest of several such stretches. But to count as hyperbolic it has to be larger in size than ε₂ in both, and no such range is 0.05 eV wide. Within that stretch it comes nearest at 1.48 eV, where ε is 3.2 + 31i along a, −5.8 + 33i along b and 0.56 + 31i along c."]}, "run_times": {"this_property": ["r²SCAN single point with independent-particle optics (16 atoms, 144 k-points, 196 empty bands): 63 min on 16 vCPUs (AMD EPYC)."]}}